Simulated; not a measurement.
{"formula": "Y4SnAsTe2", "space_group": "P2/m", "property": "electric field gradients and quadrupole couplings", "method": {"name": "r²SCAN+rVV10", "program": "dft", "known_error": "In our tests on 74 crystals, 83 quadrupole couplings of various elements lay typically 10% from the measured ones, and within 25% four times in five, though small ones can be far off."}, "notes": ["The gradients are for atoms at rest. Vzz is the tensor's principal value of largest size. A coupling is the size of eQVzz/h, for the isotope's tabulated quadrupole moment Q (Stone, IAEA, INDC(NDS)-0833, 2021). A site's number counts its element's sites in the structure's order.", "Spin–orbit coupling is left out, which can move the gradients at and beside Sn and Te. In our tests it moved some heavy elements' by next to nothing, and Bi's in Bi₂Se₃ by over half."], "caution": "Some of these results are doubtful; see the notes after them.", "values": {"sites": {"Y1": {"Vzz_1e21_V_per_m2": -1.86, "asymmetry": 0.2}, "Y2": {"Vzz_1e21_V_per_m2": 2.11, "asymmetry": 0.34}, "Sn": {"Vzz_1e21_V_per_m2": 1.22, "asymmetry": 0.26}, "As": {"Vzz_1e21_V_per_m2": -1.42, "asymmetry": 0.87, "Vzz_axis": "at 38° to its shortest bond (to Y)", "isotope": "75As", "quadrupole_coupling_size_MHz": 10.6, "highest_NQR_line_MHz": 5.95}, "Te1": {"Vzz_1e21_V_per_m2": 2.55, "asymmetry": 0.52}, "Te2": {"Vzz_1e21_V_per_m2": -2.74, "asymmetry": 0.49}}}, "structure": {"cell": {"a": 7.441, "b": 4.287, "c": 7.505, "beta": 109.34}, "sites": [["Y", "2m", 0.2643, 0, 0.7756], ["Y", "2n", 0.2506, 0.5, 0.2307], ["Sn", "1a", 0, 0, 0], ["As", "1e", 0.5, 0.5, 0], ["Te", "1f", 0, 0.5, 0.5], ["Te", "1g", 0.5, 0, 0.5]], "relaxed_in": "r²SCAN+rVV10", "starting_structure": "a calculated one from the Alexandria database"}, "ground_state": {"method": "r²SCAN+rVV10", "program": "dft", "energy_above_hull_meV_per_atom": 16, "magnetic_order": "none"}, "notes_on_the_results": {"notes": ["By Löwdin's projections, As's p orbital along the axis of Vzz holds 1.36 electrons, and the two across it 1.37 each on average. These counts move charge from anions to cations, so they compare only between sites with like neighbours, and to about 0.03 electron. In our tests an imbalance of under 0.2 electron followed the gradient poorly.", "At Y1, Y2, Sn, Te1 and Te2, a coarser mesh of k-points may change the gradient by up to a quarter, or by 0.04 × 10²¹ V/m² where it is small.", "Where the asymmetry is near 1, Vzz's sign and axis say little."]}, "run_times": {"this_property": ["r²SCAN+rVV10 single point with electric field gradients, 2 runs (8 atoms): 21 s (864 k-points) and 43 s (1,760 k-points) on 16 vCPUs (AMD EPYC).", "r²SCAN+rVV10 single point (8 atoms, 384 k-points): 17 s on 16 vCPUs (AMD EPYC).", "Together these used 22 vCPU-minutes."]}}